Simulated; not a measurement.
{"formula": "AlWO4", "space_group": "C2/m", "property": "point defect", "of": {"defect": "F on O's site", "site": ["O", "8j", 0.1503, 0.2539, 0.3021]}, "method": {"name": "HSE06 supercell at one k-point, with the atoms held where r²SCAN left them after a search in PBEsol, and corrected for its size", "program": "VASP 6.6.1, with our DFT code for the band gap and the permittivities, and pydefect 0.10.1 for the correction", "known_error": "Twenty donors' levels were 0.13 eV from measured ones on average, but the eight deeper than 0.1 eV were 0.3 off and the worst 1.2."}, "notes": ["Only the nearest neighbours are listed, so longer bonds may be left out.", "The remaining notes are on the crystal's structure and ground state.", "The gap in r²SCAN is typically 20 to 30% too narrow, by our tests."], "values": {"host_band_gap_eV": 2.34, "stable_charges": [1, 0], "further_charges_may_be_stable": true, "transition_levels": [{"charges": "+1/0", "above_valence_band_eV": 1.85, "below_conduction_band_eV": 0.49}]}, "structure": {"cell": {"a": 9.112, "b": 5.72, "c": 4.56, "beta": 92.32}, "sites": [["Al", "4i", 0.2395, 0, 0.511], ["W", "4g", 0, 0.2721, 0], ["O", "4i", 0.0978, 0, 0.8001], ["O", "4i", 0.3851, 0, 0.2226], ["O", "8j", 0.1503, 0.2539, 0.3021]], "relaxed_in": "r²SCAN", "starting_structure": "a measured one from the Crystallography Open Database"}, "ground_state": {"method": "r²SCAN", "program": "our DFT code", "energy_above_hull_meV_per_atom": 0, "magnetic_order": "none"}, "notes_on_the_results": {"notes": ["Charges from +1 to −1 were calculated, in a supercell of 96 atoms whose images lie 10.8 Å apart. There, at one mean-value k-point, away from Γ, VASP relaxed ten defect structures with PBEsol, and then, with r²SCAN, the best at each charge that the defect held. A relaxation stops, often at its first step in the second functional, once it is predicted to gain under 4 meV more in the first or 8 meV in the second, and that gain is counted. One that runs out of steps may have up to 50 meV left. The size correction (after Kumagai and Oba) uses a static permittivity of 9 to 31 by axis. Of three sites it is on the one that is lowest at a charge of +1, by 0.10 and 0.59 eV in PBEsol. Its other charges were started only there, and on another site its levels may differ.", "VASP then ran HSE06 on two of the defect's structures and on the perfect cell, with the atoms held. Those are the states that were stable in r²SCAN or might become so, and the hybrid hasn't tested any other charge. The valence-band top is the perfect cell's highest level, moved by r²SCAN's step from its k-point to the true top, and the gap of 2.3 eV is HSE06's by our DFT code. These values leave out spin–orbit coupling, which narrows the ground state's gap by 0.02 eV.", "As the Fermi level rises through the gap, the defect's charge goes from +1 to 0. (+1/0) lies 1.85 eV above the valence-band top and 0.49 eV below the conduction-band bottom. No negative state was found to be stable in the gap (but no starting structure put a second electron into the first one's distortion).", "Counting from the valence-band top, the study from r²SCAN's energies, in the same gap, has (+1/0) at 1.59 eV. That study's energy at a charge of 0 isn't plain r²SCAN's, whose self-interaction tends to spread a carrier. The trapped electron's energy is taken from its orbital, as calculated in the same structure without that carrier.", "At a charge of +1, it has 2 Al at 1.97 Å and 1 W at 2.13 Å, where O had 2 Al at 1.91 Å and 1 W at 1.91 Å. At a charge of 0, with one unpaired electron and 73% of the atoms' spin on two W, it has 2 Al at 1.96 Å and 1 W at 2.13 Å, where O had 2 Al at 1.91 Å and 1 W at 1.91 Å.", "With self-interaction taken out, the study in r²SCAN traps an electron 0.75 eV from the conduction-band bottom, at a charge of 0. Methods can differ by half an eV or more on such a carrier, even on one structure."]}, "run_times": {"this_property": ["Our DFT code, r²SCAN single point (12 atoms, 80 k-points): 4 s on 4 vCPUs (AMD EPYC).", "Our DFT code, HSE06 single point with band energies (12 atoms, 126 k-points, bands at 4 k-points): 43 s on 16 vCPUs (AMD EPYC).", "Our DFT code, r²SCAN single point with band energies (12 atoms, 189 k-points, bands at 4 k-points): 7 s on 4 vCPUs (AMD EPYC).", "Our DFT code, r²SCAN DFPT Γ-point phonons, permittivity and Born charges with their ground state (12 atoms, 192 k-points, 256-point k-mesh for the field's response in a reduced basis): 5.9 min on 16 vCPUs (AMD EPYC).", "pydefect, finite-size charge corrections, 19 runs: 2 to 4 s each on 4 vCPUs (AMD EPYC), summing to 50 s.", "Its runs, timed or not, include those on the perfect crystal, and the semilocal search for the defect's structures."]}}